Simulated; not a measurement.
{"formula": "GaSb", "space_group": "P6_3mc", "property": "spin–orbit splittings at the band edges", "method": {"name": "r²SCAN with spin–orbit coupling", "program": "dft", "known_error": "In our tests on 11 semiconductors with no atom heavier than tellurium, r²SCAN's split-off energies were typically 5% under the measured ones (in Carrier and Wei, arXiv:cond-mat/0403409), while its gaps are usually too narrow, and its spin splittings have had only one test against measurement (Sakano et al., arXiv:1205.3005)."}, "notes": ["The bands, and so the gap, were made self-consistent with spin–orbit coupling, with no atom moved.", "The remaining notes are on the crystal's structure and ground state.", "The ground state's two gaps alone don't show whether spin–orbit coupling has inverted the bands.", "With spin–orbit coupling a gap in r²SCAN+rVV10 is usually too narrow, unless the bands are inverted, so it needn't be nearer the real one than the gap without."], "caution": "Some of these results are doubtful; see the notes after them.", "structure": {"cell": {"a": 4.301, "c": 7.094}, "sites": [["Ga", "2b", "1/3", "2/3", 0], ["Sb", "2b", "1/3", "2/3", 0.3737]], "relaxed_in": "r²SCAN+rVV10", "starting_structure": "a calculated one from the Materials Project"}, "values": {"r²SCAN_gap_without_the_coupling_eV": 0.45, "r²SCAN_gap_with_the_coupling_eV": 0.22, "valence_spin_splitting_meV": 0, "valence_spin_splitting_coefficient_α_eV_Å": "under 0.05", "conduction_spin_splitting_meV": 7, "conduction_spin_splitting_coefficient_α_eV_Å": 0.59}, "measured": ["Measured on GaSb (P63mc): band gap 0.84 eV (nanostructure, monochromated valence EELS onset)."], "ground_state": {"method": "r²SCAN+rVV10", "program": "dft", "energy_above_hull_meV_per_atom": 12, "magnetic_order": "none"}, "notes_on_the_results": {"notes": ["In so narrow a gap the coupling may have inverted the bands, which this calculation doesn't check.", "r²SCAN's gap with the coupling, 0.22 eV, is well under HSE06's with spin–orbit coupling, 0.48, which can make the spin splittings many times too large.", "Without the coupling, the valence edge at Γ has three levels within 220 meV. With it, the second pair of levels there lies 143 meV lower than the first, and the third 809 meV lower. The closest fit to one threefold level has a split-off energy of 713 meV. That doesn't count as a value, since the coupling may have carried them past the other edge.", "Without the coupling, the conduction edge isn't a threefold level that lies clear of the other bands, so it gets no split-off energy.", "Spins at the valence edge: the band's two branches lie within 1 meV of each other. Near Γ they have no splitting that is linear in k, or one with a coefficient under 0.05 eV Å.", "Spins at the conduction edge: the band's two branches lie 6.9 meV apart. The edge lies 0.006 Å⁻¹ from Γ, where time reversal makes them meet, and 1.9 meV lower than the band there. Near Γ they part by 2αk, with a linear coefficient α of 0.59 eV Å across [0 0 1] and next to nothing along it. The spins circle round the point at right angles to k, in Rashba's pattern. Their component along any one axis makes up at most 50% of their squared length, with each direction of k weighted by its splitting squared. By the same measure, Rashba's pattern makes up 100%.", "The remaining notes are on the crystal's structure and ground state.", "The crystal lies 12 meV per atom above another structure of this formula, one from the Materials Project in space group F-43m.", "In r²SCAN+rVV10, a gap as narrow as this crystal's is often half the real one, or less."]}, "run_times": {"this_property": ["r²SCAN single point, 2 runs (4 atoms): 6 s (108 k-points) and 9 s (486 k-points) on 4 vCPUs.", "r²SCAN single point with band energies, 2 runs (4 atoms, 245 k-points): 7 s (bands at 15 k-points) and 12 s (bands at 112 k-points) on 4 vCPUs (Intel Xeon).", "r²SCAN+SOC single point with band energies (4 atoms, 196 k-points, with a search for the band edges over many further k-points): 8 s on 16 vCPUs (AMD EPYC).", "Together these used 4.4 vCPU-minutes."]}}